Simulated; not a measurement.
{"formula": "Fr3MnCl5", "space_group": "I4/mcm", "property": "refractive index and optical absorption", "method": {"name": "r²SCAN+U+rVV10 by independent particles, moved to HSE06's gap, without excitons, local fields, phonons or spin–orbit coupling", "program": "dft", "known_error": "We have no test on magnets, and in our tests on 54 other crystals with direct gaps over 1.2 eV, it missed the refractive index measured below the gap by 3% on average."}, "notes": ["In a magnet one shift for all transitions is crude, and those within an ion's own shell, which colour many such crystals, are missing.", "Spin–orbit coupling, which is left out, narrows the band gap by an estimated 0.07 eV, and may move the onsets by as much.", "The onsets share the error of HSE06's gap. We have no test on such salts of divalent manganese, and in our tests on ten ionic halides without moments, to which it gave 4 to 6 eV, HSE06 was 1.1 to 2.6 eV narrower than the measured band gap.", "The remaining notes are on the crystal's structure and ground state.", "Nearly all the compounds of Fr from which the hull is built are copies of like elements' compounds, so a missing competing phase is likelier than usual.", "In our tests on five chlorides and bromides, the gap in r²SCAN with a U was up to 1.5 eV too narrow.", "r²SCAN+U+rVV10 can choose the wrong magnetic order, or give one to a crystal that really has none."], "caution": "The crystal's structure or ground state is in some doubt; see the notes after the results.", "values": {"refractive_index_at_long_wavelengths": 1.68, "electronic_permittivity": 2.82, "refractive_index_at_589_nm": 1.7, "birefringence_at_long_wavelengths": 0.001, "birefringence_at_589_nm": 0.001, "abbe_number": 46, "onset_of_direct_absorption_at_1_per_μm_eV": 5.43, "onset_above_band_gap_eV": 0.16, "onset_of_direct_absorption_at_10_per_μm_eV": 6.77, "direct_absorption_at_589_nm_per_μm": 0, "efficiency_of_an_ideal_solar_cell_0.5_μm_thick_by_direct_absorption_percent": 0.0}, "structure": {"cell": {"a": 9.26, "c": 14.93}, "sites": [["Fr", "4a", 0, 0, 0.25], ["Fr", "8h", 0.16, 0.66, 0], ["Mn", "4b", 0, 0.5, 0.25], ["Cl", "4c", 0, 0, 0], ["Cl", "16l", 0.1454, 0.6454, 0.3428]], "relaxed_in": "r²SCAN+U+rVV10 (U = 1.7 eV on Mn)", "starting_structure": "a guess, made by putting other elements into another crystal's structure, with its cell estimated from like compounds, by learned potentials and a fit to DFT's volumes"}, "ground_state": {"method": "r²SCAN+U+rVV10", "program": "dft", "energy_above_hull_meV_per_atom": 17, "magnetic_order": "ferromagnetic", "kind_of_order_is_decided_in_this_method": false}, "notes_on_the_results": {"notes": ["Every transition is moved up by 0.77 eV, which makes the least direct gap 5.27 eV, as in HSE06. That is also its band gap.", "The transition across r²SCAN+U+rVV10's least direct gap, at Γ, is allowed: its Kane energy 2|p|²/m is 2.23 eV, as a mean over polarisations (3.3 across c and 0.00 along c). That is summed over the 2 transitions within about 0.03 eV of the lowest. Another strong transition lies only 0.09 eV higher, and isn't counted.", "The polarisations' onsets lie close together: their spread, from where one reaches 1 per μm to where all do, is 0.04 eV.", "Up to 12 eV, the mean ε₂, smoothed by 0.1 eV, has peaks of 1.9 at 7.1 eV and 3.7 at 8.9 eV.", "The remaining notes are on the crystal's structure and ground state.", "The magnetic order is undecided, since the lowest states are too close to rank with confidence.", "The gap depends on the order: in r²SCAN+U+rVV10 and on the same k-points, another state, with opposed spins and no net moment, has a gap that is 0.16 eV wider."]}, "run_times": {"this_property": ["HSE06 single point (18 atoms, 2×2×2 k-mesh, spin-polarised): 25 s on 32 vCPUs (Intel Xeon).", "r²SCAN+U+rVV10 single point with independent-particle optics, 2 runs (18 atoms, 75 k-points, spin-polarised): 2.1 min (1 k-point for the optics, 61 empty bands) and 13 min (119 empty bands, k·p interpolation between the k-points) on 16 vCPUs (Intel Xeon).", "Together these used 4.2 vCPU-hours."]}}